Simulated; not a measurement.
{"formula": "Sc5GaSb2", "space_group": "I4/mcm", "property": "electric field gradients and quadrupole couplings", "method": {"name": "r²SCAN", "program": "dft", "known_error": "In our tests on 74 crystals, none a known magnet or with a U, 83 quadrupole couplings lay typically 10% from the measured ones, but small ones can be far off, and in four salts with nearly degenerate d orbitals Fe's Mössbauer splittings were mostly 1.6 to 3 times too large."}, "notes": ["The gradients are for atoms at rest. Vzz is the tensor's principal value of largest size. A coupling is the size of eQVzz/h, for the isotope's tabulated quadrupole moment Q (Stone, IAEA, INDC(NDS)-0833, 2021). A site's number counts its element's sites in the structure's order.", "Spin–orbit coupling is left out, which can move the gradients at and beside Sb. In our tests it moved some heavy elements' by next to nothing, and Bi's in Bi₂Se₃ by over half.", "The gradients are those of the magnetic state, whose order, uneven filling of the orbitals or slight distortion can give a site a gradient or an asymmetry that the structure's symmetry forbids. Where it makes a site's atoms differ, the largest is given. An NQR line leaves out the hyperfine field of that order, which would split it.", "The remaining notes are on the crystal's structure and ground state.", "r²SCAN can give a metal moments that are too large, or that the real one lacks, and can choose the wrong order."], "caution": "Some of these results are doubtful; see the notes after them.", "values": {"sites": {"Sc1": {"Vzz_1e21_V_per_m2": 0.14, "asymmetry": 0.0, "isotope": "45Sc", "quadrupole_coupling_size_MHz": 0.73, "highest_NQR_line_MHz": 0.156}, "Sc2": {"Vzz_1e21_V_per_m2": -1.36, "asymmetry": 0.17, "isotope": "45Sc", "quadrupole_coupling_size_MHz": 7.23, "highest_NQR_line_MHz": 1.54}, "Ga": {"Vzz_1e21_V_per_m2": 7.59, "asymmetry": 0.0, "isotope": "69Ga", "quadrupole_coupling_size_MHz": 31.4, "highest_NQR_line_MHz": 15.7}, "Sb": {"Vzz_1e21_V_per_m2": -11.7, "asymmetry": 0.99, "isotope": "121Sb", "quadrupole_coupling_size_MHz": 154, "highest_NQR_line_MHz": 40.9}}}, "structure": {"cell": {"a": 11.131, "c": 5.687}, "sites": [["Sc", "4b", 0, 0.5, 0.25], ["Sc", "16k", 0.0767, 0.2118, 0], ["Ga", "4a", 0, 0, 0.25], ["Sb", "8h", 0.1615, 0.6615, 0]], "relaxed_in": "r²SCAN", "starting_structure": "a guess, made by putting other elements into another crystal's structure, and relaxing or resizing it with learned potentials"}, "ground_state": {"method": "r²SCAN", "program": "dft", "energy_above_hull_meV_per_atom": 0, "magnetic_order": "ferromagnetic"}, "notes_on_the_results": {"notes": ["By Löwdin's projections, Sb's p orbital along the axis of Vzz holds 1.39 electrons, and the two across it 1.34 each on average. These counts move charge from anions to cations, so they compare only between sites with like neighbours, and to about 0.03 electron. In our tests an imbalance of under 0.2 electron followed the gradient poorly.", "At Sc1, Sc2 and Ga, a coarser mesh of k-points may change the gradient by up to a quarter, or by 0.04 × 10²¹ V/m² where it is small.", "Where the asymmetry is near 1, Vzz's sign and axis say little."]}, "run_times": {"this_property": ["r²SCAN single point with electric field gradients, 2 runs (16 atoms, spin-polarised): 51 s (320 k-points) and 66 s (648 k-points) on 16 vCPUs (AMD EPYC).", "r²SCAN single point (16 atoms, 320 k-points, spin-polarised): 62 s on 16 vCPUs (AMD EPYC).", "Together these used 48 vCPU-minutes."]}}